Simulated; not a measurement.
{"formula": "ZrPtIn", "space_group": "P-62m", "property": "relaxed structure and formation energy", "method": {"name": "r²SCAN", "program": "dft", "known_error": "On alloys and other crystals with few anions or none in our tests, it missed measured formation enthalpies by 0.05 eV per atom and volumes by 1.5% on average. Its competing phases and elements may have used any of our builds. Put on one zero, their energies agreed within 0.13 meV per atom in nine of ten, but about one magnetic run in fifty ended in another state."}, "notes": ["A learned potential took the relaxation's first steps, and DFT finished it. No distortion of lower symmetry was looked for, except any that an order of spins or orbitals brings, so the crystal may be unstable against one.", "The values with spin–orbit coupling rest on a further run, with no atom moved. All the others leave it out.", "The hull is built from a list of measured and predicted phases of these elements, in the same method. Most of those were relaxed by a learned potential and then loosely by DFT, which in a few left the potential's cell as it was.", "In our tests the cohesive energies of 22 transition metals missed by 0.4 eV per atom on average, and a compound carries its elements' errors in proportion.", "The states at the Fermi level are averaged over about 0.1 eV.", "A label such as Pt1 counts that element's sites, in the structure's order.", "The formation energy is relative to ω-Zr (lower in r²SCAN than its usual form), fcc Pt and tetragonal In."], "values": {"formation_energy_eV_per_atom": -0.921, "energy_above_hull_meV_per_atom": 11, "cohesive_energy_eV_per_atom": 5.51, "band_gap_eV": 0.0, "states_at_fermi_level_per_eV_per_atom": 0.24, "unenhanced_sommerfeld_coefficient_mJ_per_K2_per_mol_of_atoms": 0.58, "density_g_per_cm3": 11.35, "volume_Å3_per_atom": 19.56, "magnetic_order": "none", "formation_energy_with_spin_orbit_eV_per_atom": -0.915, "band_gap_with_spin_orbit_eV": 0.0, "states_at_fermi_level_with_spin_orbit_per_eV_per_atom": 0.25, "dimensions_of_bonding": 3, "is_polar": false, "nearest_neighbours_Å": {"Pt–In": 2.71, "Zr–Pt": 2.93}, "neighbours": {"Zr": "5 Pt (4 at 2.93 and 1 at 2.96 Å), 6 In (2 at 3.09 and 4 at 3.19 Å) and 2 Zr at 3.67 Å", "Pt1": "6 In at 2.71 Å and 3 Zr at 2.96 Å", "Pt2": "3 In at 2.76 Å and 6 Zr at 2.93 Å", "In": "4 Pt (2 at 2.71 and 2 at 2.76 Å) and 6 Zr (2 at 3.09 and 4 at 3.19 Å)"}, "shortest_distances_of_other_pairs_Å": {"In–In": 3.45, "Pt–Pt": 3.67}, "lowest_mixture_of_other_formulas": [{"formula": "Zr2Pt2In", "space_group": "P4_2/mnm", "share_of_atoms": 0.741, "formation_energy_eV_per_atom": -1.063, "structure_is_from": "our own calculations"}, {"formula": "ZrIn3", "space_group": "I4/mmm", "share_of_atoms": 0.148, "formation_energy_eV_per_atom": -0.335, "structure_is_from": "the Materials Project"}, {"formula": "PtIn2", "space_group": "Fm-3m", "share_of_atoms": 0.111, "formation_energy_eV_per_atom": -0.608, "structure_is_from": "the Materials Project"}], "energy_above_that_mixture_meV_per_atom": -16}, "structure": {"cell": {"a": 7.446, "c": 3.667}, "sites": [["Zr", "3f", 0.3976, 0, 0], ["Pt", "1a", 0, 0, 0], ["Pt", "2d", "1/3", "2/3", 0.5], ["In", "3g", 0.7323, 0, 0.5]], "relaxed_in": "r²SCAN", "before_relaxation": {"source": "a calculated one from the Alexandria database", "space_group": "P-62m", "cell": {"a": 7.527, "c": 3.642}, "sites": [["Zr", "3f", 0.3955, 0, 0], ["Pt", "1a", 0, 0, 0], ["Pt", "2d", "1/3", "2/3", 0.5], ["In", "3g", 0.7305, 0, 0.5]]}}, "notes_on_the_results": {"notes": ["The crystal lies 11 meV per atom above another structure of this formula, one built by analogy with a form of ZrPtAl, in space group P-62c. That structure has a formation energy of −0.932 eV per atom and 19.5 Å³ per atom, and is listed with 18 atoms in its primitive cell. On its own mesh of k-points, that structure's gap is zero in r²SCAN.", "The relaxed crystal is itself among the listed phases, one built by analogy with a form of ZrPtAl.", "No lower state came from starting with parallel spins."]}, "run_times": {"relaxation_and_ground_state": ["The learned potential PET-MAD, first guess at the structure, which DFT may not use (9 atoms): 9 s on 4 vCPUs (AMD EPYC).", "r²SCAN single point, 5 runs (9 atoms): from 16 s (250 k-points, light settings) to 37 s (686 k-points) on 4 vCPUs (Intel Xeon), summing to 2.4 min.", "r²SCAN relaxation (9 atoms, 250 k-points, 5 steps): 31 s on 4 vCPUs (Intel Xeon).", "r²SCAN relaxation (9 atoms, 686 k-points, 4 steps): 19 s on 16 vCPUs (Intel Xeon).", "r²SCAN single point with band energies (9 atoms, 297 k-points, bands at 132 k-points): 15 s on 16 vCPUs (Intel Xeon).", "r²SCAN single point with density of states (9 atoms, 128 k-points, 1,024-point k-mesh for the density of states): 34 s on 4 vCPUs (Intel Xeon).", "r²SCAN+SOC single point with density of states (9 atoms, 128 k-points, 1,024-point k-mesh for the density of states): 28 s on 16 vCPUs (AMD EPYC).", "Together these used 31 vCPU-minutes."]}}